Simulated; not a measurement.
{"material": "amorphous Sc₀.₉Ba₀.₁O₁.₄₅ on GaN", "family": "amorphous insulators on GaN and silicon carbide", "design": {"channel": "GaN", "host": "Sc", "guest": "Ba", "share": 0.1, "nitrogen": 0}, "what": "one periodic stack of amorphous Sc₀.₉Ba₀.₁O₁.₄₅ and GaN(0001), with two interfaces", "formula": "Ba5Ga120Sc40H18N120O74", "method": "Quenched from the melt with the learned potential PET-MAD, and partly relaxed in r²SCAN with the channel's inner planes held. The barriers use this stack's line-up, HSE06 edges for the channel, and dielectric-dependent PBE0 edges for the vibrating glass. The channel is two mirrored halves, whose backs are capped with hydrogen and face each other across a gap.", "check_against_measurements": {"summary": "Barriers for holes were compared with 18 photoemission values from three groups, mostly of simple oxides on GaN. A change of insulator within one group's values was 0.63 eV off, against 1.03 eV for predicting no change, but among the metal oxides alone it was hardly better than predicting no change. Barriers for electrons failed the same check (1.6 eV off, no better than no change), and oxynitrides, the interface's own dipole and the other properties are unchecked.", "properties": {"barrier for holes": {"bar": "missed, with an error in a change of 0.63 eV, where 0.5 was allowed and predicting no change gives 1.03", "least_change_taken_as_resolved": "0.65 eV"}}, "failed": {"barrier for electrons": "an error in a change of 1.63 eV, against a bar of 0.50 and 1.60 for predicting no change"}}, "known_limit": "Against 12 measured cases on GaN and SiC, ten of this method's conduction edges were within about 0.8 eV, as often high as low. MgO's was about 3 eV too low, and that of an oxide of Al and Ti 1.5 eV too high. So a change in the barrier for electrons between insulators was no better than predicting none.", "caveats": ["By our own rule, a cell is partly crystallised if its cations' strongest Bragg peak is over half a perfect crystal's. Glassy ones have 0.15 to 0.4 of it, and some lie between.", "The hybrid's gaps of these glasses can miss those of real films by about 2 eV either way. Silica's is 9.9 eV against a measured 8.9 (Afanas'ev and Stesmans, 2000), and MgO's barriers on GaN are 2.3 eV for holes and 0.1 for electrons, against a measured 1.2 and 2.8 (Supardan and colleagues, 2019)."], "quench_ps": 13.8, "partly_crystallised": false, "strongest_bragg_peak_of_the_cations": 0.202, "barriers_ev": {"electrons": 1.227, "holes": 1.496}, "r2scan_gap_at_one_k_point_ev": 2.409, "largest_force_left_ev_angstrom": 0.726, "structure_from_learned_potential": {"lattice_angstrom": [[9.567, 5.524, 0.0], [-9.567, 5.524, 0.0], [0.0, 0.0, 47.226]], "sites_fractional": [["Ga", 0.9947, 0.4949, 0.5936], ["Ga", 0.155, 0.8251, 0.5975], ["Ga", 0.9942, 0.9999, 0.5956], ["Ga", 0.1579, 0.3298, 0.595], ["Ga", 0.3275, 0.6623, 0.5871], ["Ga", 0.3299, 0.1762, 0.5976], ["Ga", 0.4967, 0.4977, 0.5952], ["Ga", 0.6648, 0.8316, 0.5944], ["Ga", 0.4956, 0.0029, 0.5874], ["Ga", 0.6648, 0.3353, 0.5962], ["Ga", 0.8293, 0.6651, 0.5948], ["Ga", 0.8299, 0.1652, 0.5935], ["N", 0.1629, 0.6661, 0.5804], ["N", 0.3246, 0.9994, 0.5838], ["N", 0.1615, 0.1655, 0.581], ["N", 0.3293, 0.4967, 0.5803], ["N", 0.4957, 0.833, 0.581], ["N", 0.4969, 0.3331, 0.581], ["N", 0.662, 0.6645, 0.5807], ["N", 0.8275, 0.997, 0.58], ["N", 0.6634, 0.1666, 0.5799], ["N", 0.831, 0.5002, 0.5804], ["N", 0.9962, 0.8331, 0.5814], ["N", 0.9955, 0.3311, 0.5794], ["Ga", 0.164, 0.6667, 0.5386], ["Ga", 0.3293, 0.0003, 0.5397], ["Ga", 0.1657, 0.1662, 0.5399], ["Ga", 0.333, 0.4971, 0.5386], ["Ga", 0.5015, 0.8335, 0.5378], ["Ga", 0.4998, 0.333, 0.54], ["Ga", 0.6664, 0.6658, 0.5395], ["Ga", 0.8337, 1.0, 0.5392], ["Ga", 0.6687, 0.1692, 0.5385], ["Ga", 0.8325, 0.5001, 0.5395], ["Ga", 0.9988, 0.8334, 0.54], ["Ga", 0.0, 0.3331, 0.5389], ["N", 0.0, 0.5, 0.5256], ["N", 0.1667, 0.8333, 0.5256], ["N", 0.0, 0.0, 0.5256], ["N", 0.1667, 0.3333, 0.5256], ["N", 0.3333, 0.6667, 0.5256], ["N", 0.3333, 0.1667, 0.5256], ["N", 0.5, 0.5, 0.5256], ["N", 0.6667, 0.8333, 0.5256], ["N", 0.5, 0.0, 0.5256], ["N", 0.6667, 0.3333, 0.5256], ["N", 0.8333, 0.6667, 0.5256], ["N", 0.8333, 0.1667, 0.5256], ["Ga", 0.0, 0.5, 0.4841], ["Ga", 0.1667, 0.8333, 0.4841], ["Ga", 0.0, 0.0, 0.4841], ["Ga", 0.1667, 0.3333, 0.4841], ["Ga", 0.3333, 0.6667, 0.4841], ["Ga", 0.3333, 0.1667, 0.4841], ["Ga", 0.5, 0.5, 0.4841], ["Ga", 0.6667, 0.8333, 0.4841], ["Ga", 0.5, 0.0, 0.4841], ["Ga", 0.6667, 0.3333, 0.4841], ["Ga", 0.8333, 0.6667, 0.4841], ["Ga", 0.8333, 0.1667, 0.4841], ["N", 0.1667, 0.6667, 0.4706], ["N", 0.3333, 1.0, 0.4706], ["N", 0.1667, 0.1667, 0.4706], ["N", 0.3333, 0.5, 0.4706], ["N", 0.5, 0.8333, 0.4706], ["N", 0.5, 0.3333, 0.4706], ["N", 0.6667, 0.6667, 0.4706], ["N", 0.8333, 1.0, 0.4706], ["N", 0.6667, 0.1667, 0.4706], ["N", 0.8333, 0.5, 0.4706], ["N", 0.0, 0.8333, 0.4706], ["N", 1.0, 0.3333, 0.4706], ["Ga", 0.1667, 0.6667, 0.4291], ["Ga", 0.3333, 1.0, 0.4291], ["Ga", 0.1667, 0.1667, 0.4291], ["Ga", 0.3333, 0.5, 0.4291], ["Ga", 0.5, 0.8333, 0.4291], ["Ga", 0.5, 0.3333, 0.4291], ["Ga", 0.6667, 0.6667, 0.4291], ["Ga", 0.8333, 1.0, 0.4291], ["Ga", 0.6667, 0.1667, 0.4291], ["Ga", 0.8333, 0.5, 0.4291], ["Ga", 0.0, 0.8333, 0.4291], ["Ga", 1.0, 0.3333, 0.4291], ["N", 0.0, 0.5, 0.4156], ["N", 0.1667, 0.8333, 0.4156], ["N", 0.0, 0.0, 0.4156], ["N", 0.1667, 0.3333, 0.4156], ["N", 0.3333, 0.6667, 0.4156], ["N", 0.3333, 0.1667, 0.4156], ["N", 0.5, 0.5, 0.4156], ["N", 0.6667, 0.8333, 0.4156], ["N", 0.5, 0.0, 0.4156], ["N", 0.6667, 0.3333, 0.4156], ["N", 0.8333, 0.6667, 0.4156], ["N", 0.8333, 0.1667, 0.4156], ["Ga", 0.0, 0.5, 0.3741], ["Ga", 0.1667, 0.8333, 0.3741], ["Ga", 0.0, 0.0, 0.3741], ["Ga", 0.1667, 0.3333, 0.3741], ["Ga", 0.3333, 0.6667, 0.3741], ["Ga", 0.3333, 0.1667, 0.3741], ["Ga", 0.5, 0.5, 0.3741], ["Ga", 0.6667, 0.8333, 0.3741], ["Ga", 0.5, 0.0, 0.3741], ["Ga", 0.6667, 0.3333, 0.3741], ["Ga", 0.8333, 0.6667, 0.3741], ["Ga", 0.8333, 0.1667, 0.3741], ["N", 0.1667, 0.6667, 0.3606], ["N", 0.3333, 1.0, 0.3606], ["N", 0.1667, 0.1667, 0.3606], ["N", 0.3333, 0.5, 0.3606], ["N", 0.5, 0.8333, 0.3606], ["N", 0.5, 0.3333, 0.3606], ["N", 0.6667, 0.6667, 0.3606], ["N", 0.8333, 1.0, 0.3606], ["N", 0.6667, 0.1667, 0.3606], ["N", 0.8333, 0.5, 0.3606], ["N", 0.0, 0.8333, 0.3606], ["N", 1.0, 0.3333, 0.3606], ["H", 0.3333, 1.0, 0.339], ["H", 0.1667, 0.1667, 0.339], ["H", 0.3333, 0.5, 0.339], ["H", 0.5, 0.8333, 0.339], ["H", 0.6667, 0.6667, 0.339], ["H", 0.6667, 0.1667, 0.339], ["H", 0.8333, 0.5, 0.339], ["H", 0.0, 0.8333, 0.339], ["H", 1.0, 0.3333, 0.339], ["Ga", 0.0052, 0.4988, 0.0009], ["Ga", 0.1743, 0.8314, 0.9997], ["Ga", 0.0043, 0.9988, 0.9993], ["Ga", 0.1723, 0.3315, 0.0], ["Ga", 0.3388, 0.6665, 0.9998], ["Ga", 0.3385, 0.165, 0.9985], ["Ga", 0.5073, 0.5012, 0.0005], ["Ga", 0.6692, 0.8318, 0.0011], ["Ga", 0.5043, 0.0004, 0.9991], ["Ga", 0.6717, 0.3327, 0.9993], ["Ga", 0.8407, 0.667, 0.9993], ["Ga", 0.8379, 0.1672, 0.0013], ["N", 0.1718, 0.6645, 0.0139], ["N", 0.3383, 0.0014, 0.0133], ["N", 0.172, 0.1648, 0.0128], ["N", 0.3395, 0.5003, 0.0135], ["N", 0.5027, 0.8339, 0.0135], ["N", 0.5045, 0.3327, 0.0129], ["N", 0.6726, 0.6665, 0.0136], ["N", 0.837, 0.9989, 0.0138], ["N", 0.6695, 0.1663, 0.0135], ["N", 0.8372, 0.4983, 0.0135], ["N", 0.0068, 0.8334, 0.013], ["N", 0.0063, 0.3313, 0.0142], ["Ga", 0.1674, 0.6666, 0.055], ["Ga", 0.334, 0.0005, 0.0546], ["Ga", 0.1675, 0.1663, 0.0545], ["Ga", 0.3341, 0.5003, 0.0548], ["Ga", 0.5, 0.8337, 0.0549], ["Ga", 0.5005, 0.3329, 0.0546], ["Ga", 0.6677, 0.6665, 0.055], ["Ga", 0.8341, 0.9999, 0.055], ["Ga", 0.6666, 0.1666, 0.0548], ["Ga", 0.8336, 0.4997, 0.0547], ["Ga", 0.001, 0.8334, 0.0544], ["Ga", 0.0011, 0.3332, 0.0552], ["N", 0.0, 0.5, 0.0685], ["N", 0.1667, 0.8333, 0.0685], ["N", 0.0, 0.0, 0.0685], ["N", 0.1667, 0.3333, 0.0685], ["N", 0.3333, 0.6667, 0.0685], ["N", 0.3333, 0.1667, 0.0685], ["N", 0.5, 0.5, 0.0685], ["N", 0.6667, 0.8333, 0.0685], ["N", 0.5, 0.0, 0.0685], ["N", 0.6667, 0.3333, 0.0685], ["N", 0.8333, 0.6667, 0.0685], ["N", 0.8333, 0.1667, 0.0685], ["Ga", 0.0, 0.5, 0.11], ["Ga", 0.1667, 0.8333, 0.11], ["Ga", 0.0, 0.0, 0.11], ["Ga", 0.1667, 0.3333, 0.11], ["Ga", 0.3333, 0.6667, 0.11], ["Ga", 0.3333, 0.1667, 0.11], ["Ga", 0.5, 0.5, 0.11], ["Ga", 0.6667, 0.8333, 0.11], ["Ga", 0.5, 0.0, 0.11], ["Ga", 0.6667, 0.3333, 0.11], ["Ga", 0.8333, 0.6667, 0.11], ["Ga", 0.8333, 0.1667, 0.11], ["N", 0.1667, 0.6667, 0.1235], ["N", 0.3333, 1.0, 0.1235], ["N", 0.1667, 0.1667, 0.1235], ["N", 0.3333, 0.5, 0.1235], ["N", 0.5, 0.8333, 0.1235], ["N", 0.5, 0.3333, 0.1235], ["N", 0.6667, 0.6667, 0.1235], ["N", 0.8333, 1.0, 0.1235], ["N", 0.6667, 0.1667, 0.1235], ["N", 0.8333, 0.5, 0.1235], ["N", 0.0, 0.8333, 0.1235], ["N", 1.0, 0.3333, 0.1235], ["Ga", 0.1667, 0.6667, 0.165], ["Ga", 0.3333, 1.0, 0.165], ["Ga", 0.1667, 0.1667, 0.165], ["Ga", 0.3333, 0.5, 0.165], ["Ga", 0.5, 0.8333, 0.165], ["Ga", 0.5, 0.3333, 0.165], ["Ga", 0.6667, 0.6667, 0.165], ["Ga", 0.8333, 1.0, 0.165], ["Ga", 0.6667, 0.1667, 0.165], ["Ga", 0.8333, 0.5, 0.165], ["Ga", 0.0, 0.8333, 0.165], ["Ga", 1.0, 0.3333, 0.165], ["N", 0.0, 0.5, 0.1785], ["N", 0.1667, 0.8333, 0.1785], ["N", 0.0, 0.0, 0.1785], ["N", 0.1667, 0.3333, 0.1785], ["N", 0.3333, 0.6667, 0.1785], ["N", 0.3333, 0.1667, 0.1785], ["N", 0.5, 0.5, 0.1785], ["N", 0.6667, 0.8333, 0.1785], ["N", 0.5, 0.0, 0.1785], ["N", 0.6667, 0.3333, 0.1785], ["N", 0.8333, 0.6667, 0.1785], ["N", 0.8333, 0.1667, 0.1785], ["Ga", 0.0, 0.5, 0.22], ["Ga", 0.1667, 0.8333, 0.22], ["Ga", 0.0, 0.0, 0.22], ["Ga", 0.1667, 0.3333, 0.22], ["Ga", 0.3333, 0.6667, 0.22], ["Ga", 0.3333, 0.1667, 0.22], ["Ga", 0.5, 0.5, 0.22], ["Ga", 0.6667, 0.8333, 0.22], ["Ga", 0.5, 0.0, 0.22], ["Ga", 0.6667, 0.3333, 0.22], ["Ga", 0.8333, 0.6667, 0.22], ["Ga", 0.8333, 0.1667, 0.22], ["N", 0.1667, 0.6667, 0.2335], ["N", 0.3333, 1.0, 0.2335], ["N", 0.1667, 0.1667, 0.2335], ["N", 0.3333, 0.5, 0.2335], ["N", 0.5, 0.8333, 0.2335], ["N", 0.5, 0.3333, 0.2335], ["N", 0.6667, 0.6667, 0.2335], ["N", 0.8333, 1.0, 0.2335], ["N", 0.6667, 0.1667, 0.2335], ["N", 0.8333, 0.5, 0.2335], ["N", 0.0, 0.8333, 0.2335], ["N", 1.0, 0.3333, 0.2335], ["H", 0.3333, 1.0, 0.2551], ["H", 0.1667, 0.1667, 0.2551], ["H", 0.3333, 0.5, 0.2551], ["H", 0.5, 0.8333, 0.2551], ["H", 0.6667, 0.6667, 0.2551], ["H", 0.6667, 0.1667, 0.2551], ["H", 0.8333, 0.5, 0.2551], ["H", 0.0, 0.8333, 0.2551], ["H", 1.0, 0.3333, 0.2551], ["O", 0.6721, 0.541, 0.689], ["Sc", 0.4844, 0.5006, 0.7749], ["Sc", 0.7744, 0.5089, 0.8287], ["O", 0.318, 0.2054, 0.6353], ["O", 0.1281, 0.3474, 0.6882], ["O", 0.0333, 0.3473, 0.7436], ["O", 0.9932, 0.2244, 0.7989], ["O", 0.1482, 0.6262, 0.7249], ["O", 0.2018, 0.8251, 0.9618], ["O", 0.496, 0.3445, 0.7465], ["O", 0.3769, 0.286, 0.6935], ["Sc", 0.8467, 0.2126, 0.7694], ["O", 0.6926, 0.1814, 0.9074], ["Sc", 0.9881, 0.183, 0.7141], ["O", 0.9369, 0.6893, 0.8105], ["O", 0.4424, 0.6259, 0.8509], ["O", 0.0132, 0.3684, 0.9125], ["O", 0.9071, 0.4373, 0.6843], ["O", 0.351, 0.4988, 0.9123], ["Sc", 0.7047, 0.5167, 0.9367], ["Sc", 0.8154, 0.9874, 0.6545], ["O", 0.6427, 0.6454, 0.7427], ["O", 0.3527, 0.6654, 0.9599], ["O", 0.1554, 0.3485, 0.6334], ["Ba", 0.0476, 0.8485, 0.928], ["Sc", 0.1724, 0.3632, 0.7787], ["O", 0.6561, 0.8242, 0.6332], ["Sc", 0.6391, 0.1698, 0.8205], ["O", 0.1478, 0.4869, 0.8568], ["Sc", 0.0526, 0.8709, 0.8326], ["O", 0.5222, 0.5057, 0.9599], ["O", 0.7245, 0.8876, 0.8494], ["O", 0.5293, 0.3299, 0.9096], ["Sc", 0.1246, 0.795, 0.7261], ["O", 0.2663, 0.0237, 0.8364], ["O", 0.9999, 0.4901, 0.632], ["Sc", 0.656, 0.658, 0.655], ["Sc", 0.7829, 0.7865, 0.8798], ["O", 0.4986, 0.0033, 0.9598], ["O", 0.869, 0.0594, 0.749], ["O", 0.6573, 0.5102, 0.7937], ["O", 0.8802, 0.4478, 0.8558], ["O", 0.1424, 0.4971, 0.7998], ["O", 0.7011, 0.0552, 0.795], ["Sc", 0.9332, 0.4596, 0.7257], ["O", 0.206, 0.3469, 0.9609], ["O", 0.1935, 0.6551, 0.9107], ["O", 0.9717, 0.8246, 0.7478], ["O", 0.5576, 0.045, 0.8554], ["Sc", 0.2359, 0.5066, 0.7139], ["O", 0.6792, 0.658, 0.9122], ["Ba", 0.6044, 0.8582, 0.7543], ["O", 0.2187, 0.1339, 0.7687], ["Sc", 0.3517, 0.8345, 0.9372], ["Sc", 0.7174, 0.0427, 0.8776], ["O", 0.4045, 0.5538, 0.6897], ["O", 0.8153, 0.9659, 0.903], ["Sc", 0.0245, 0.5132, 0.8875], ["Sc", 0.2975, 0.6265, 0.8246], ["O", 0.3608, 0.1835, 0.9586], ["O", 0.0126, 0.4746, 0.9627], ["Sc", 0.824, 0.6862, 0.7758], ["Sc", 0.8116, 0.7087, 0.7116], ["Sc", 0.3307, 0.167, 0.8028], ["O", 0.8415, 0.1728, 0.847], ["Sc", 0.6198, 0.715, 0.8247], ["O", 0.5113, 0.1829, 0.7917], ["O", 0.3393, 0.3579, 0.8039], ["O", 0.8365, 0.4805, 0.9107], ["O", 0.8352, 0.161, 0.6317], ["O", 0.9907, 0.9974, 0.9604], ["O", 0.6065, 0.3207, 0.8456], ["O", 0.7601, 0.8235, 0.7928], ["O", 0.9958, 0.7355, 0.6933], ["O", 0.8553, 0.1369, 0.684], ["Sc", 0.6936, 0.3322, 0.8837], ["O", 0.4828, 0.5099, 0.6339], ["Sc", 0.3039, 0.162, 0.7288], ["Sc", 0.3161, 0.3677, 0.6578], ["O", 0.0167, 0.9953, 0.8091], ["Sc", 0.1747, 0.4914, 0.9397], ["Ba", 0.4297, 0.3992, 0.8632], ["O", 0.8361, 0.1658, 0.962], ["Sc", 0.3627, 0.3491, 0.9396], ["O", 0.9752, 0.9975, 0.6341], ["Ba", 0.157, 0.9945, 0.666], ["Sc", 0.9809, 0.3686, 0.8289], ["Sc", 0.8486, 0.0261, 0.8172], ["Sc", 0.8507, 0.326, 0.9389], ["O", 0.4891, 0.8003, 0.9084], ["O", 0.7754, 0.8224, 0.6843], ["O", 0.977, 0.8334, 0.8714], ["Sc", 0.6642, 0.3545, 0.7658], ["O", 0.6655, 0.3219, 0.6332], ["Sc", 0.3615, 0.9591, 0.8656], ["O", 0.1217, 0.7859, 0.6352], ["O", 0.6769, 0.3295, 0.9592], ["O", 0.3581, 0.9874, 0.9083], ["Sc", 0.9783, 0.3249, 0.6564], ["Ba", 0.6242, 0.26, 0.6793], ["Sc", 0.3431, 0.653, 0.8843], ["O", 0.3268, 0.4606, 0.7464], ["O", 0.6946, 0.618, 0.8498], ["Sc", 0.0131, 0.0098, 0.7629], ["O", 0.0983, 0.0899, 0.72], ["O", 0.7521, 0.2723, 0.7405], ["Sc", 0.8289, 0.9993, 0.9444], ["O", 0.8063, 0.3453, 0.8006], ["O", 0.4616, 0.6589, 0.7949], ["O", 0.8134, 0.6503, 0.6342], ["O", 0.8338, 0.5452, 0.7463], ["O", 0.2866, 0.9786, 0.7187], ["Sc", 0.5031, 0.1539, 0.9348], ["Sc", 0.5337, 0.682, 0.9352], ["Sc", 0.9569, 0.6158, 0.6552], ["O", 0.8456, 0.6576, 0.9609], ["O", 0.2957, 0.7676, 0.8523], ["O", 0.6672, 0.8322, 0.9618], ["Sc", 0.5014, 0.4772, 0.7133]]}, "structure_after_r2scan": {"lattice_angstrom": [[9.567, 5.524, 0.0], [-9.567, 5.524, 0.0], [0.0, 0.0, 47.226]], "sites_fractional": [["Ga", 0.9923, 0.4933, 0.5935], ["Ga", 0.1567, 0.8262, 0.5969], ["Ga", 0.9938, 0.9984, 0.5953], ["Ga", 0.1594, 0.3318, 0.5949], ["Ga", 0.3296, 0.6671, 0.5877], ["Ga", 0.3311, 0.1768, 0.598], ["Ga", 0.4962, 0.4991, 0.5948], ["Ga", 0.6628, 0.8334, 0.5942], ["Ga", 0.5034, 0.021, 0.5937], ["Ga", 0.6522, 0.3148, 0.5942], ["Ga", 0.8254, 0.6607, 0.5954], ["Ga", 0.8318, 0.1654, 0.5927], ["N", 0.161, 0.6645, 0.5806], ["N", 0.3258, 0.0009, 0.5839], ["N", 0.1611, 0.166, 0.5812], ["N", 0.3301, 0.5, 0.5805], ["N", 0.4955, 0.8415, 0.5824], ["N", 0.4951, 0.3343, 0.5806], ["N", 0.6618, 0.666, 0.5809], ["N", 0.8284, 0.9964, 0.5799], ["N", 0.6696, 0.1636, 0.5771], ["N", 0.822, 0.4915, 0.5816], ["N", 0.9934, 0.8289, 0.5816], ["N", 0.9975, 0.3327, 0.5794], ["Ga", 0.164, 0.6667, 0.5387], ["Ga", 0.3311, 0.0007, 0.5405], ["Ga", 0.166, 0.1663, 0.5401], ["Ga", 0.3329, 0.4977, 0.5388], ["Ga", 0.5018, 0.8364, 0.539], ["Ga", 0.4992, 0.3331, 0.5397], ["Ga", 0.6665, 0.6661, 0.5396], ["Ga", 0.8337, 0.0001, 0.5392], ["Ga", 0.6682, 0.1673, 0.5374], ["Ga", 0.8308, 0.4985, 0.54], ["Ga", 0.9986, 0.833, 0.5401], ["Ga", 0.9999, 0.333, 0.5389], ["N", 0.0, 0.5, 0.5256], ["N", 0.1667, 0.8333, 0.5256], ["N", 0.0, 0.0, 0.5256], ["N", 0.1667, 0.3333, 0.5256], ["N", 0.3333, 0.6667, 0.5256], ["N", 0.3333, 0.1667, 0.5256], ["N", 0.5, 0.5, 0.5256], ["N", 0.6667, 0.8333, 0.5256], ["N", 0.5, 0.0, 0.5256], ["N", 0.6667, 0.3333, 0.5256], ["N", 0.8333, 0.6667, 0.5256], ["N", 0.8333, 0.1667, 0.5256], ["Ga", 0.0, 0.5, 0.4841], ["Ga", 0.1667, 0.8333, 0.4841], ["Ga", 0.0, 0.0, 0.4841], ["Ga", 0.1667, 0.3333, 0.4841], ["Ga", 0.3333, 0.6667, 0.4841], ["Ga", 0.3333, 0.1667, 0.4841], ["Ga", 0.5, 0.5, 0.4841], ["Ga", 0.6667, 0.8333, 0.4841], ["Ga", 0.5, 0.0, 0.4841], ["Ga", 0.6667, 0.3333, 0.4841], ["Ga", 0.8333, 0.6667, 0.4841], ["Ga", 0.8333, 0.1667, 0.4841], ["N", 0.1667, 0.6667, 0.4706], ["N", 0.3333, 1.0, 0.4706], ["N", 0.1667, 0.1667, 0.4706], ["N", 0.3333, 0.5, 0.4706], ["N", 0.5, 0.8333, 0.4706], ["N", 0.5, 0.3333, 0.4706], ["N", 0.6667, 0.6667, 0.4706], ["N", 0.8333, 1.0, 0.4706], ["N", 0.6667, 0.1667, 0.4706], ["N", 0.8333, 0.5, 0.4706], ["N", 0.0, 0.8333, 0.4706], ["N", 1.0, 0.3333, 0.4706], ["Ga", 0.1667, 0.6667, 0.4291], ["Ga", 0.3333, 1.0, 0.4291], ["Ga", 0.1667, 0.1667, 0.4291], ["Ga", 0.3333, 0.5, 0.4291], ["Ga", 0.5, 0.8333, 0.4291], ["Ga", 0.5, 0.3333, 0.4291], ["Ga", 0.6667, 0.6667, 0.4291], ["Ga", 0.8333, 1.0, 0.4291], ["Ga", 0.6667, 0.1667, 0.4291], ["Ga", 0.8333, 0.5, 0.4291], ["Ga", 0.0, 0.8333, 0.4291], ["Ga", 1.0, 0.3333, 0.4291], ["N", 0.0, 0.5, 0.4156], ["N", 0.1667, 0.8333, 0.4156], ["N", 0.0, 0.0, 0.4156], ["N", 0.1667, 0.3333, 0.4156], ["N", 0.3333, 0.6667, 0.4156], ["N", 0.3333, 0.1667, 0.4156], ["N", 0.5, 0.5, 0.4156], ["N", 0.6667, 0.8333, 0.4156], ["N", 0.5, 0.0, 0.4156], ["N", 0.6667, 0.3333, 0.4156], ["N", 0.8333, 0.6667, 0.4156], ["N", 0.8333, 0.1667, 0.4156], ["Ga", 0.0, 0.5, 0.3741], ["Ga", 0.1667, 0.8333, 0.3741], ["Ga", 0.0, 0.0, 0.3741], ["Ga", 0.1667, 0.3333, 0.3741], ["Ga", 0.3333, 0.6667, 0.3741], ["Ga", 0.3333, 0.1667, 0.3741], ["Ga", 0.5, 0.5, 0.3741], ["Ga", 0.6667, 0.8333, 0.3741], ["Ga", 0.5, 0.0, 0.3741], ["Ga", 0.6667, 0.3333, 0.3741], ["Ga", 0.8333, 0.6667, 0.3741], ["Ga", 0.8333, 0.1667, 0.3741], ["N", 0.1667, 0.6667, 0.3606], ["N", 0.3333, 1.0, 0.3606], ["N", 0.1667, 0.1667, 0.3606], ["N", 0.3333, 0.5, 0.3606], ["N", 0.5, 0.8333, 0.3606], ["N", 0.5, 0.3333, 0.3606], ["N", 0.6667, 0.6667, 0.3606], ["N", 0.8333, 1.0, 0.3606], ["N", 0.6667, 0.1667, 0.3606], ["N", 0.8333, 0.5, 0.3606], ["N", 0.0, 0.8333, 0.3606], ["N", 1.0, 0.3333, 0.3606], ["H", 0.3333, 1.0, 0.339], ["H", 0.1667, 0.1667, 0.339], ["H", 0.3333, 0.5, 0.339], ["H", 0.5, 0.8333, 0.339], ["H", 0.6667, 0.6667, 0.339], ["H", 0.6667, 0.1667, 0.339], ["H", 0.8333, 0.5, 0.339], ["H", 0.0, 0.8333, 0.339], ["H", 1.0, 0.3333, 0.339], ["Ga", 0.0051, 0.5004, 0.0009], ["Ga", 0.1742, 0.8334, 0.9997], ["Ga", 0.0042, 0.9999, 0.9989], ["Ga", 0.1724, 0.3333, 0.9999], ["Ga", 0.3385, 0.6682, 0.9998], ["Ga", 0.3386, 0.1673, 0.9984], ["Ga", 0.5071, 0.5032, 0.0006], ["Ga", 0.6692, 0.834, 0.0012], ["Ga", 0.5042, 0.0023, 0.9991], ["Ga", 0.6716, 0.3346, 0.9993], ["Ga", 0.8402, 0.6681, 0.9999], ["Ga", 0.838, 0.1692, 0.0012], ["N", 0.1719, 0.6663, 0.0139], ["N", 0.3386, 0.0034, 0.0133], ["N", 0.1718, 0.1663, 0.0126], ["N", 0.3394, 0.5019, 0.0134], ["N", 0.5027, 0.8357, 0.0135], ["N", 0.5047, 0.3349, 0.0129], ["N", 0.6724, 0.6685, 0.0137], ["N", 0.8375, 0.001, 0.0136], ["N", 0.6698, 0.1681, 0.0134], ["N", 0.8373, 0.4994, 0.0137], ["N", 0.0069, 0.8352, 0.013], ["N", 0.0066, 0.333, 0.0141], ["Ga", 0.1675, 0.6668, 0.0549], ["Ga", 0.334, 0.0008, 0.0545], ["Ga", 0.1674, 0.1664, 0.0543], ["Ga", 0.334, 0.5005, 0.0548], ["Ga", 0.4999, 0.8339, 0.0548], ["Ga", 0.5005, 0.3331, 0.0545], ["Ga", 0.6675, 0.6668, 0.055], ["Ga", 0.8342, 0.0002, 0.0549], ["Ga", 0.6665, 0.1668, 0.0548], ["Ga", 0.8336, 0.4997, 0.0548], ["Ga", 0.0011, 0.8338, 0.0545], ["Ga", 0.0012, 0.3334, 0.0551], ["N", 0.0, 0.5, 0.0685], ["N", 0.1667, 0.8333, 0.0685], ["N", 0.0, 0.0, 0.0685], ["N", 0.1667, 0.3333, 0.0685], ["N", 0.3333, 0.6667, 0.0685], ["N", 0.3333, 0.1667, 0.0685], ["N", 0.5, 0.5, 0.0685], ["N", 0.6667, 0.8333, 0.0685], ["N", 0.5, 0.0, 0.0685], ["N", 0.6667, 0.3333, 0.0685], ["N", 0.8333, 0.6667, 0.0685], ["N", 0.8333, 0.1667, 0.0685], ["Ga", 0.0, 0.5, 0.11], ["Ga", 0.1667, 0.8333, 0.11], ["Ga", 0.0, 0.0, 0.11], ["Ga", 0.1667, 0.3333, 0.11], ["Ga", 0.3333, 0.6667, 0.11], ["Ga", 0.3333, 0.1667, 0.11], ["Ga", 0.5, 0.5, 0.11], ["Ga", 0.6667, 0.8333, 0.11], ["Ga", 0.5, 0.0, 0.11], ["Ga", 0.6667, 0.3333, 0.11], ["Ga", 0.8333, 0.6667, 0.11], ["Ga", 0.8333, 0.1667, 0.11], ["N", 0.1667, 0.6667, 0.1235], ["N", 0.3333, 1.0, 0.1235], ["N", 0.1667, 0.1667, 0.1235], ["N", 0.3333, 0.5, 0.1235], ["N", 0.5, 0.8333, 0.1235], ["N", 0.5, 0.3333, 0.1235], ["N", 0.6667, 0.6667, 0.1235], ["N", 0.8333, 1.0, 0.1235], ["N", 0.6667, 0.1667, 0.1235], ["N", 0.8333, 0.5, 0.1235], ["N", 0.0, 0.8333, 0.1235], ["N", 1.0, 0.3333, 0.1235], ["Ga", 0.1667, 0.6667, 0.165], ["Ga", 0.3333, 1.0, 0.165], ["Ga", 0.1667, 0.1667, 0.165], ["Ga", 0.3333, 0.5, 0.165], ["Ga", 0.5, 0.8333, 0.165], ["Ga", 0.5, 0.3333, 0.165], ["Ga", 0.6667, 0.6667, 0.165], ["Ga", 0.8333, 1.0, 0.165], ["Ga", 0.6667, 0.1667, 0.165], ["Ga", 0.8333, 0.5, 0.165], ["Ga", 0.0, 0.8333, 0.165], ["Ga", 1.0, 0.3333, 0.165], ["N", 0.0, 0.5, 0.1785], ["N", 0.1667, 0.8333, 0.1785], ["N", 0.0, 0.0, 0.1785], ["N", 0.1667, 0.3333, 0.1785], ["N", 0.3333, 0.6667, 0.1785], ["N", 0.3333, 0.1667, 0.1785], ["N", 0.5, 0.5, 0.1785], ["N", 0.6667, 0.8333, 0.1785], ["N", 0.5, 0.0, 0.1785], ["N", 0.6667, 0.3333, 0.1785], ["N", 0.8333, 0.6667, 0.1785], ["N", 0.8333, 0.1667, 0.1785], ["Ga", 0.0, 0.5, 0.22], ["Ga", 0.1667, 0.8333, 0.22], ["Ga", 0.0, 0.0, 0.22], ["Ga", 0.1667, 0.3333, 0.22], ["Ga", 0.3333, 0.6667, 0.22], ["Ga", 0.3333, 0.1667, 0.22], ["Ga", 0.5, 0.5, 0.22], ["Ga", 0.6667, 0.8333, 0.22], ["Ga", 0.5, 0.0, 0.22], ["Ga", 0.6667, 0.3333, 0.22], ["Ga", 0.8333, 0.6667, 0.22], ["Ga", 0.8333, 0.1667, 0.22], ["N", 0.1667, 0.6667, 0.2335], ["N", 0.3333, 1.0, 0.2335], ["N", 0.1667, 0.1667, 0.2335], ["N", 0.3333, 0.5, 0.2335], ["N", 0.5, 0.8333, 0.2335], ["N", 0.5, 0.3333, 0.2335], ["N", 0.6667, 0.6667, 0.2335], ["N", 0.8333, 1.0, 0.2335], ["N", 0.6667, 0.1667, 0.2335], ["N", 0.8333, 0.5, 0.2335], ["N", 0.0, 0.8333, 0.2335], ["N", 1.0, 0.3333, 0.2335], ["H", 0.3333, 1.0, 0.2551], ["H", 0.1667, 0.1667, 0.2551], ["H", 0.3333, 0.5, 0.2551], ["H", 0.5, 0.8333, 0.2551], ["H", 0.6667, 0.6667, 0.2551], ["H", 0.6667, 0.1667, 0.2551], ["H", 0.8333, 0.5, 0.2551], ["H", 0.0, 0.8333, 0.2551], ["H", 1.0, 0.3333, 0.2551], ["O", 0.6638, 0.5432, 0.689], ["Sc", 0.4713, 0.5016, 0.7749], ["Sc", 0.7709, 0.5219, 0.829], ["O", 0.314, 0.2145, 0.6352], ["O", 0.1288, 0.3601, 0.6883], ["O", 0.0235, 0.3635, 0.7429], ["O", 0.9877, 0.2414, 0.7978], ["O", 0.142, 0.6394, 0.7239], ["O", 0.1991, 0.8278, 0.9618], ["O", 0.4854, 0.3486, 0.7472], ["O", 0.3767, 0.2907, 0.6935], ["Sc", 0.8371, 0.2198, 0.7688], ["O", 0.6911, 0.1908, 0.9074], ["Sc", 0.9897, 0.1998, 0.7158], ["O", 0.93, 0.7036, 0.8099], ["O", 0.4369, 0.6245, 0.8509], ["O", 0.0118, 0.3719, 0.9123], ["O", 0.8967, 0.4389, 0.6834], ["O", 0.35, 0.5025, 0.9123], ["Sc", 0.7019, 0.5204, 0.937], ["Sc", 0.8161, 0.99, 0.654], ["O", 0.6362, 0.6496, 0.7427], ["O", 0.351, 0.6686, 0.96], ["O", 0.154, 0.3567, 0.6331], ["Ba", 0.0373, 0.8373, 0.9282], ["Sc", 0.1617, 0.3857, 0.7764], ["O", 0.6555, 0.8262, 0.633], ["Sc", 0.6368, 0.1811, 0.8211], ["O", 0.1446, 0.4942, 0.8563], ["Sc", 0.0482, 0.8836, 0.8321], ["O", 0.521, 0.5095, 0.9599], ["O", 0.7194, 0.8974, 0.8491], ["O", 0.5273, 0.3372, 0.9099], ["Sc", 0.1199, 0.8092, 0.7269], ["O", 0.2624, 0.0278, 0.8369], ["O", 0.9795, 0.483, 0.6319], ["Sc", 0.6502, 0.662, 0.6553], ["Sc", 0.7795, 0.7968, 0.8799], ["O", 0.4982, 0.0069, 0.9599], ["O", 0.8674, 0.0703, 0.7492], ["O", 0.6481, 0.5209, 0.7943], ["O", 0.8791, 0.4617, 0.8557], ["O", 0.137, 0.5168, 0.7994], ["O", 0.6959, 0.0648, 0.7948], ["Sc", 0.9238, 0.4703, 0.7249], ["O", 0.2055, 0.3503, 0.9608], ["O", 0.1916, 0.6587, 0.9107], ["O", 0.9553, 0.836, 0.7457], ["O", 0.5554, 0.0572, 0.856], ["Sc", 0.2365, 0.5266, 0.712], ["O", 0.6834, 0.6679, 0.913], ["Ba", 0.603, 0.8628, 0.7557], ["O", 0.2219, 0.0503, 0.7682], ["Sc", 0.3501, 0.8386, 0.9372], ["Sc", 0.716, 0.0535, 0.8774], ["O", 0.405, 0.5631, 0.6879], ["O", 0.8119, 0.9754, 0.9027], ["Sc", 0.0226, 0.5177, 0.8875], ["Sc", 0.2937, 0.6345, 0.8253], ["O", 0.3624, 0.1895, 0.9588], ["O", 0.0121, 0.4783, 0.9626], ["Sc", 0.8143, 0.6957, 0.7753], ["Sc", 0.8053, 0.7132, 0.7118], ["Sc", 0.3198, 0.1556, 0.8013], ["O", 0.8361, 0.1848, 0.8463], ["Sc", 0.6158, 0.7208, 0.8251], ["O", 0.5117, 0.1946, 0.7922], ["O", 0.3102, 0.3401, 0.797], ["O", 0.8367, 0.4876, 0.911], ["O", 0.8343, 0.1638, 0.6311], ["O", 0.9883, 0.9956, 0.96], ["O", 0.605, 0.3325, 0.8459], ["O", 0.7571, 0.8353, 0.7933], ["O", 0.9896, 0.7395, 0.6938], ["O", 0.8673, 0.1408, 0.6834], ["Sc", 0.6915, 0.3422, 0.8839], ["O", 0.4849, 0.5077, 0.6338], ["Sc", 0.3117, 0.1639, 0.7304], ["Sc", 0.3124, 0.3746, 0.6579], ["O", 0.0205, 0.018, 0.8092], ["Sc", 0.1734, 0.494, 0.9396], ["Ba", 0.4194, 0.3957, 0.8638], ["O", 0.8359, 0.1694, 0.9619], ["Sc", 0.3628, 0.353, 0.9394], ["O", 0.9738, 0.9943, 0.6338], ["Ba", 0.165, 0.999, 0.6642], ["Sc", 0.9759, 0.382, 0.828], ["Sc", 0.8437, 0.0381, 0.8169], ["Sc", 0.8496, 0.3303, 0.9389], ["O", 0.4877, 0.8033, 0.9088], ["O", 0.7715, 0.826, 0.6838], ["O", 0.9736, 0.8459, 0.8707], ["Sc", 0.6596, 0.3642, 0.7667], ["O", 0.5599, 0.1848, 0.623], ["Sc", 0.3586, 0.9658, 0.8661], ["O", 0.124, 0.7875, 0.635], ["O", 0.6763, 0.3332, 0.9593], ["O", 0.357, 0.9925, 0.9088], ["Sc", 0.9766, 0.3254, 0.6563], ["Ba", 0.6146, 0.2797, 0.6728], ["Sc", 0.3431, 0.6573, 0.8846], ["O", 0.3255, 0.4838, 0.7447], ["O", 0.6911, 0.6272, 0.8504], ["Sc", 0.0202, 0.021, 0.7643], ["O", 0.1245, 0.1466, 0.7301], ["O", 0.7431, 0.2828, 0.7401], ["Sc", 0.8288, 0.0033, 0.9442], ["O", 0.8008, 0.358, 0.8003], ["O", 0.4546, 0.6599, 0.7955], ["O", 0.8038, 0.6356, 0.6349], ["O", 0.828, 0.5559, 0.7465], ["O", 0.277, 0.9835, 0.713], ["Sc", 0.5029, 0.1575, 0.9349], ["Sc", 0.5333, 0.6865, 0.9356], ["Sc", 0.9616, 0.6244, 0.6559], ["O", 0.8423, 0.6576, 0.9616], ["O", 0.3001, 0.7762, 0.8531], ["O", 0.6668, 0.837, 0.962], ["Sc", 0.4921, 0.4827, 0.7136]]}, "definitions": "The barrier for holes is the channel's valence edge less the insulator's, and that for electrons is the insulator's conduction edge less the channel's. By our own rule, the glass's valence edge passes over one filled level for every 20 anions, which in oxides usually puts it 0.2 to 0.7 eV under the highest, and with nitrogen can put it further. Its conduction edge passes over up to as many empty levels that are spread over fewer than ten atoms.", "run_times": ["r²SCAN and HSE06 on the channel's crystal (4 atoms): 11 s on 16 vCPUs (Intel Xeon).", "melt, quench and vibrations of the glass with PET-MAD, 6 runs (103 atoms): 1,893 to 2,039 s each on 4 vCPUs (AMD EPYC).", "r²SCAN relaxation of the glass in the DFT code, 6 runs (103 atoms): 103 to 408 s each on 16 vCPUs (AMD EPYC).", "levels of the glass in the DFT code, once with HSE06 and twice with dielectric-dependent PBE0, 6 runs (103 atoms): 281 to 485 s each on 16 vCPUs (AMD EPYC).", "melt and quench of the insulator on the channel with PET-MAD, 10 runs (287 atoms): 832 to 2,219 s each on 16 vCPUs (AMD EPYC, Intel Xeon).", "r²SCAN relaxation of the stack in the DFT code, 10 runs (377 atoms): 445 to 1,213 s each on 16 vCPUs (AMD EPYC, Intel Xeon)."]}